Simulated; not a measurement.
{"formula": "Bi4Si3O12", "space_group": "I-43d", "property": "core-level binding energy in X-ray photoemission", "of": {"line": "O 1s"}, "method": {"name": "HSE06 without the valence electrons' spin–orbit coupling, with a core electron taken out of one atom in a supercell of 38 atoms, and the valence electrons relaxed (ΔSCF)", "program": "dft", "known_error": "In our tests without moments, this calculation in HSE06 missed 25 measured lines of B to Ti by 0.45 eV on average, mostly on the low side."}, "notes": ["The hole leaves the supercell charged. The DFT code adds 0.65 eV for its periodic images, with the electrons' permittivity of 3.9 that it gives in r²SCAN.", "Counted from the valence band's top, an energy tells as much of that top as of the atom's charge, and a spectrum that is counted from the Fermi level would lie higher.", "The energies are the calculation's own, with no measured line to set their scale. In the supercell, the DFT code's search for a lower state of the electrons was off. Satellites, vibrations and surfaces are left out.", "The remaining notes are on the crystal's structure and ground state.", "With spin–orbit coupling a gap in r²SCAN is usually too narrow, so it needn't be nearer the real one than the gap without."], "caution": "The crystal's structure or ground state is in some doubt; see the notes after the results.", "structure": {"cell": {"a": 10.312}, "sites": [["Bi", "16c", 0.0839, 0.0839, 0.0839], ["Si", "12a", 0.375, 0, 0.25], ["O", "48e", 0.0379, 0.1178, 0.6904]], "relaxed_in": "r²SCAN", "starting_structure": "a measured one from the Crystallography Open Database"}, "values": {"binding_energy_from_the_valence_band_top_eV": 527.36, "counted_from": "the valence band's top"}, "ground_state": {"method": "r²SCAN", "program": "dft", "energy_above_hull_meV_per_atom": 0, "magnetic_order": "none"}, "notes_on_the_results": {"notes": ["The same calculation in plain r²SCAN gives 528.60 eV. Part of that difference is the core's own, and alike in all of the element's crystals.", "The remaining notes are on the crystal's structure and ground state.", "The ground state's band edges weren't searched for again with spin–orbit coupling, so its gap with that may be too wide.", "Without spin–orbit coupling, a wide gap in r²SCAN of an oxide of Bi is typically within about 10% of the measured edge of absorption."]}, "run_times": {"this_property": ["HSE06 single point (38 atoms, 2×2×2 k-mesh): 18 s on 16 vCPUs (AMD EPYC).", "r²SCAN DFPT permittivity and Born charges with their ground state (38 atoms, 3×3×3 k-mesh, 3×3×3 k-mesh for the density and further k-points of its own for the field's response): 31 s on 16 vCPUs (AMD EPYC).", "pydefect, image-charge correction: 1 s on 4 vCPUs (AMD EPYC).", "HSE06 ΔSCF core-level binding energy from a ground state and a spin-polarised core-hole run (38 atoms, 2×2×2 k-mesh): 12 min on 16 vCPUs (AMD EPYC).", "r²SCAN single point (38 atoms, 2×2×2 k-mesh): 7 s on 4 vCPUs (AMD EPYC).", "r²SCAN ΔSCF core-level binding energy from a ground state and a spin-polarised core-hole run (38 atoms, 2×2×2 k-mesh): 31 s on 16 vCPUs (AMD EPYC).", "Together these used 3.5 vCPU-hours."]}}